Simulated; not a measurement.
{"formula": "MgSiN2", "space_group": "Pna2_1", "property": "point defect", "of": {"defect": "Yb on Mg's site"}, "method": {"name": "HSE06 supercell at one k-point, with the atoms held where r²SCAN left them after a search in PBEsol, and corrected for its size", "program": "VASP 6.6.1, with our DFT code for the band gap and the permittivities, and pydefect 0.10.1 for the correction", "known_error": "Levels of a 4f shell weren't checked against measurement, but in r²SCAN Eu's lay 1.1 and 2.9 eV nearer the valence band, in two crystals, than an empirical model of spectra puts them."}, "notes": ["Charges from +2 to −4 were calculated, in a supercell of 64 atoms whose images lie 9.7 Å apart. There, at one mean-value k-point, away from Γ, VASP relaxed 23 defect structures with PBEsol, and then, with r²SCAN, the best at each charge that the defect held. A relaxation stops, often at its first step in the second functional, once it is predicted to gain under 4 meV more in the first or 8 meV in the second, and that gain is counted. One that runs out of steps may have up to 50 meV left. The size correction (after Kumagai and Oba) uses a static permittivity of 7.5 to 9.3 by axis.", "Where Yb has a partly filled d or f shell, its levels are less sure, since its structures and spins are r²SCAN's, and a hybrid too can misplace such a shell. Spin–orbit coupling is left out, though it is strong in the f shell of Yb.", "An electron that might trap itself beside it wasn't sought. Only the nearest neighbours are listed, so longer bonds may be left out.", "The remaining notes are on the crystal's structure and ground state.", "The gap in r²SCAN is typically 20 to 30% too narrow, by our tests."], "caution": "Some of these results are doubtful; see the notes after them.", "structure": {"cell": {"a": 5.271, "b": 6.454, "c": 4.985}, "sites": [["Mg", "4a", 0.0846, 0.1228, 0], ["Si", "4a", 0.0701, 0.6255, 0.0124], ["N", "4a", 0.0484, 0.5953, 0.3594], ["N", "4a", 0.1094, 0.1557, 0.423]], "relaxed_in": "r²SCAN", "starting_structure": "a calculated one from the Materials Project"}, "values": {"host_band_gap_eV": 5.53, "stable_charges": [1, 0], "transition_levels": [{"charges": "+1/0", "above_valence_band_eV": 3.04, "below_conduction_band_eV": 2.49}]}, "ground_state": {"method": "r²SCAN", "program": "our DFT code", "energy_above_hull_meV_per_atom": 0, "magnetic_order": "none"}, "notes_on_the_results": {"notes": ["VASP then ran HSE06 on three of the defect's structures and on the perfect cell, with the atoms held. Those are the states that were stable in r²SCAN or might become so, and the hybrid hasn't tested any other charge. The valence-band top is the perfect cell's highest level, moved by r²SCAN's step from its k-point to the true top, and the gap of 5.5 eV is HSE06's by our DFT code.", "As the Fermi level rises through the gap, the defect's charge goes from +1 to 0. (+1/0) lies 3.04 eV above the valence-band top and 2.49 eV below the conduction-band bottom. No negative state was found to be stable in the gap (though the crossing (0/−1) lies only 0.36 eV inside the conduction band).", "Counting from the valence-band top, the study from r²SCAN's energies, in the same gap, has (+1/0) at 2.60 eV.", "At a charge of 0, it has 4 N at 2.24 to 2.30 Å, where Mg had 4 N at 2.07 to 2.12 Å. At a charge of +1, with one unpaired electron and 99% of the atoms' spin on one Yb, it has 4 N at 2.17 to 2.25 Å, where Mg had 4 N at 2.07 to 2.12 Å.", "HSE06 often makes so wide a gap too narrow, by a few tenths of an eV or, in the widest, by over 2 eV, so levels may lie further from one edge or both than is given, and one just inside the true gap may be missed.", "The remaining notes are on the crystal's structure and ground state.", "Learned potentials relaxed some other structures of this formula and put them higher, and DFT didn't calculate them, so one may still be lower."]}, "run_times": {"this_property": ["Our DFT code, r²SCAN single point (16 atoms, 72 k-points): 8 s on 4 vCPUs (Intel Xeon).", "Our DFT code, HSE06 single point with band energies (16 atoms, 36 k-points, bands at 1 k-point): 19 s on 16 vCPUs (AMD EPYC).", "Our DFT code, r²SCAN single point with band energies (16 atoms, 108 k-points, bands at 4 k-points): 9 s on 4 vCPUs (AMD EPYC).", "Our DFT code, r²SCAN DFPT Γ-point phonons, permittivity and Born charges with their ground state (16 atoms, 72 k-points, 288-point k-mesh for the field's response in a reduced basis): 4.5 min on 16 vCPUs (AMD EPYC).", "pydefect, finite-size charge corrections, 30 runs: 2 to 3 s each on 4 vCPUs, summing to 63 s.", "Its runs, timed or not, include those on the perfect crystal, and the semilocal search for the defect's structures."]}}